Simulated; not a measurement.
{"formula": "Y4TaN5", "space_group": "I4", "property": "surface energy and work function", "of": {"face": "(1 1 0)", "terminations": ["Y, with N at 0.08 Å beneath it as cut", "N, with Y at 0.18 Å beneath it as cut"]}, "method": {"name": "r²SCAN on a slab", "program": "dft", "known_error": "In our r²SCAN tests, work functions were 0.2 eV too low on average and up to 0.7 (37 faces of 16 crystals), and five elements' mean surface energies within 21% of measurement; compounds' are untested."}, "notes": ["Those differ slightly, which adds to the error of any difference between the runs, and can by itself fail a check.", "The surface stress is rough: in our test on one face of a metal, it went from 0.8 to 1.9 N/m with the mesh and the thickness.", "The cut breaks 27.1 Y–Y (3.35 to 3.39 Å), 19.4 Y–N (2.37 to 2.56 Å), 11.6 Y–Ta (3.27 to 3.54 Å) and 3.9 Ta–N (2.20 Å) bonds per nm², for the two new faces together.", "The slab's two sides differ, so its energy and stress are their means, and any pair of numbers is in the order of the terminations.", "The slab is bare and stoichiometric. A learned potential (PET-OMat) chose its cut and starting positions, from which r²SCAN relaxed it, with its middle held. A reconstruction may have been missed, and no other thickness was tried.", "The values leave out spin–orbit coupling."], "structure": {"cell": {"a": 7.504, "c": 4.861}, "sites": [["Y", "8c", 0.1013, 0.3013, 0], ["Ta", "2a", 0, 0, 0.4609], ["N", "2a", 0, 0, 0.0496], ["N", "8c", 0.0927, 0.2769, 0.4968]], "relaxed_in": "r²SCAN", "starting_structure": "a calculated one from the Alexandria database", "slab": {"atoms": 30, "thickness_A": 15.9, "surface_cell": {"a": 4.86, "b": 5.84, "gamma": 65.4}}}, "values": {"mean_surface_energy_J_per_m2": 1.62, "work_function_eV": [2.09, 2.01], "mean_tensile_surface_stress_averaged_over_directions_N_per_m": 1.1, "outer_atoms_move_out_from_slab_middle_A": [{"Y": 0.01}, {"N": -0.25}]}, "ground_state": {"method": "r²SCAN", "program": "dft", "energy_above_hull_meV_per_atom": 63, "magnetic_order": "none"}, "run_times": {"this_property": ["The learned potential PET-OMat, first guess at the structure, which DFT may not use (10 atoms): 11 s on 4 vCPUs (AMD EPYC).", "The learned potential PET-OMat, screening and relaxations of candidate slabs, 3 runs (at most 112 atoms): from 38 s (1 face) to 3.4 min (14 faces) on 16 vCPUs (AMD EPYC), summing to 4.9 min.", "r²SCAN relaxation in a fixed cell (50 atoms, 25 k-points, cell with vacuum, 7 steps): 21 s on one H100 GPU.", "r²SCAN single point (50 atoms, 64 k-points, cell with vacuum): 72 s on 16 vCPUs (AMD EPYC).", "r²SCAN single point (10 atoms, 1,728 k-points): 2.5 min on 4 vCPUs (Intel Xeon 6975P-C).", "r²SCAN relaxation in a fixed cell, 3 runs (cell with vacuum): from 71 s (30 atoms, 56 k-points, 7 steps) to 3.4 min (60 atoms, 28 k-points, 10 steps) on 16 vCPUs (AMD EPYC), summing to 6.0 min.", "r²SCAN single point, 6 runs: from 42 s (10 atoms, 1,560 k-points) to 2.8 min (60 atoms, 50 k-points, cell with vacuum) on 16 vCPUs (AMD EPYC), summing to 7.4 min.", "Together these used 5.4 vCPU-hours and 21 s of an H100.", "These runs were for 4 cuts of its faces together."]}}